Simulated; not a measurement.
{"formula": "CsNa3Tl2I6", "space_group": "C2/m", "property": "relaxed structure and formation energy", "method": {"name": "r²SCAN+rVV10", "program": "our DFT code"}, "notes": ["A learned potential took the relaxation's first steps, and DFT finished it. No distortion of lower symmetry was looked for, except any that an order of spins or orbitals brings, so the crystal may be unstable against one.", "The values with spin–orbit coupling rest on a further run, with no atom moved. All the others leave it out. In our tests on six compounds, our DFT code and VASP differed by 0.01 eV per atom on average in the coupling's effect on the formation energy.", "The hull is built from a list of measured and predicted phases of these elements, in the same method. Most of those were relaxed by a learned potential and then loosely by DFT, which in a few left the potential's cell as it was.", "Without spin–orbit coupling, which lowers free atoms of Tl, Pb, Bi and Po, the cohesive energy is too high.", "A label such as Na1 counts that element's sites, in the structure's order.", "The formation energy is relative to bcc Cs, bcc Na, hcp Tl and solid I₂.", "Our list of phases has no other structure of this formula, so none was compared.", "Without spin–orbit coupling, the gap in r²SCAN+rVV10 of a halide of Tl or Pb is typically about 10% too narrow.", "With spin–orbit coupling a gap in r²SCAN+rVV10 is usually too narrow, so it needn't be nearer the real one than the gap without."], "structure": {"cell": {"a": 21.261, "b": 4.704, "c": 9.835, "beta": 106.79}, "sites": [["Cs", "2a", 0, 0, 0], ["Na", "2c", 0, 0, 0.5], ["Na", "4i", 0.3334, 0, 0.1723], ["Tl", "4i", 0.3325, 0, 0.6692], ["I", "4i", 0.1641, 0, 0.5914], ["I", "4i", 0.1789, 0, 0.0698], ["I", "4i", 0.4911, 0, 0.2819]], "relaxed_in": "r²SCAN+rVV10", "before_relaxation": {"source": "a calculated one from the Alexandria database", "space_group": "C2/m", "cell": {"a": 21.592, "b": 4.844, "c": 9.954, "beta": 105.41}, "sites": [["Cs", "2a", 0, 0, 0], ["Na", "2c", 0, 0, 0.5], ["Na", "4i", 0.3332, 0, 0.1713], ["Tl", "4i", 0.331, 0, 0.6659], ["I", "4i", 0.164, 0, 0.5929], ["I", "4i", 0.1788, 0, 0.073], ["I", "4i", 0.4915, 0, 0.2812]]}}, "values": {"formation_energy_eV_per_atom": -1.242, "energy_above_hull_meV_per_atom": 36, "cohesive_energy_eV_per_atom": 2.71, "band_gap_eV": 3.33, "gap_is_direct": false, "least_direct_gap_eV": 3.41, "density_g_per_cm3": 4.84, "volume_Å3_per_atom": 39.23, "magnetic_order": "none", "formation_energy_with_spin_orbit_eV_per_atom": -1.205, "band_gap_with_spin_orbit_eV": 2.97, "least_direct_gap_with_spin_orbit_eV": 3.07, "dimensions_of_bonding": 3, "is_polar": false, "nearest_neighbours_Å": {"Na–I": 3.15, "Tl–I": 3.44, "Cs–I": 3.67}, "neighbours": {"Cs": "6 I (2 at 3.67 and 4 at 3.68 Å) [CsI₆ octahedron, angles 79 to 101°]", "Na1": "6 I (4 at 3.15 and 2 at 3.34 Å) [NaI₆ octahedron, angles 83 to 97°]", "Na2": "6 I (1 at 3.15, 1 at 3.21 and 4 at 3.30 Å) [NaI₆ octahedron, angles 85 to 96°]", "Tl": "6 I at 3.44 to 3.64 Å [TlI₆ octahedron, angles 82 to 101°]", "I1": "3 Na (2 at 3.30 and 1 at 3.34 Å) and 3 Tl (1 at 3.44 and 2 at 3.49 Å)", "I2": "3 Na (1 at 3.15 and 2 at 3.30 Å), 2 Tl at 3.54 Å and 1 Cs at 3.67 Å", "I3": "3 Na (2 at 3.15 and 1 at 3.21 Å), 1 Tl at 3.64 Å and 2 Cs at 3.68 Å"}, "lowest_mixture_of_other_formulas": [{"formula": "NaI", "space_group": "Fm-3m", "share_of_atoms": 0.5, "formation_energy_eV_per_atom": -1.472, "structure_is_from": "the Materials Project"}, {"formula": "TlI", "space_group": "Cmcm", "share_of_atoms": 0.333, "formation_energy_eV_per_atom": -0.724, "structure_is_from": "the Materials Project"}, {"formula": "CsI", "space_group": "Pm-3m", "share_of_atoms": 0.167, "formation_energy_eV_per_atom": -1.802, "structure_is_from": "the Materials Project"}], "energy_above_that_mixture_meV_per_atom": 36}, "notes_on_the_results": {"notes": ["Through its 6 I, Na1 shares edges with 6 Na and 4 Tl, and corners with 2 Tl. Through its 6 I, Na2 shares edges with 6 Na and 4 Tl, and corners with 5 Tl. Through its 6 I, Tl shares edges with 6 Na and 4 Tl, and corners with 6 Na. That count leaves out Cs.", "No moments survive from a start with parallel spins.", "The band gap is indirect, from the zone-boundary point k = (1, 0, −0.5) to the zone-boundary point k = (0.5, 0.5, 0). The least direct gap lies at the zone-boundary point k = (1, 0, −0.5). Here k is in the reciprocal axes of the conventional cell."], "on_the_method": {"known_error": "On compounds with a large volume per atom in our tests, it missed measured formation enthalpies by 0.06 eV per atom and volumes by 1.7% on average. Its competing phases and elements may have used any of our builds. Put on one zero, their energies agreed within 0.13 meV per atom in nine of ten, but about one magnetic run in fifty ended in another state."}}, "run_times": {"relaxation_and_ground_state": ["The learned potential PET-MAD, first guess at the structure, which DFT may not use (12 atoms): 14 s on 4 vCPUs (AMD EPYC).", "Our DFT code, r²SCAN+rVV10 single point, 2 runs (12 atoms): 16 s (15 k-points) and 32 s (24 k-points, spin-polarised) on 4 vCPUs (Intel Xeon).", "Our DFT code, r²SCAN+rVV10 relaxation, 2 runs (12 atoms): 11 s (24 k-points, 6 steps) and 23 s (96 k-points, 2 steps) on 16 vCPUs (Intel Xeon).", "Our DFT code, r²SCAN+rVV10 single point with band energies, 2 runs (12 atoms, 24 k-points): 14 s (bands at 57 k-points) and 18 s (bands at 76 k-points) on 16 vCPUs (Intel Xeon).", "Our DFT code, r²SCAN+rVV10+SOC single point with band energies, 2 runs (12 atoms, 15 k-points): 17 s (bands at 12 k-points) and 19 s (with a search for the band edges over many further k-points) on 16 vCPUs (Intel Xeon).", "Together these used 31 vCPU-minutes."]}}